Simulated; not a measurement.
{"formula": "BaGaSnH", "space_group": "P3m1", "property": "point defect", "of": {"defect": "interstitial Ba"}, "method": {"name": "HSE06 supercell at one k-point, with the atoms held where r²SCAN left them after a search in PBEsol, and corrected for its size", "program": "VASP 6.6.1, with our DFT code for the band gap and the permittivities, and pydefect 0.10.1 for the correction"}, "notes": ["Charges from +2 to −2 were calculated, in a supercell of 48 atoms whose images lie 10.6 Å apart. There, at one mean-value k-point, away from Γ, VASP relaxed 13 defect structures with PBEsol, and then, with r²SCAN, the best at each charge that the defect held. A relaxation stops, often at its first step in the second functional, once it is predicted to gain under 4 meV more in the first or 8 meV in the second, and that gain is counted. One that runs out of steps may have up to 50 meV left. The size correction (after Kumagai and Oba) uses a static permittivity of 16 to 22 by axis. Across a direct gap of only 0.55 eV that permittivity may be too large, and so the correction too small.", "Each charge's spin was chosen at a k-point that splits degenerate levels, and in PBEsol unless another came close there, so a higher one may be the true one. Only its likeliest places were calculated, so a lower one may have been missed. Only the nearest neighbours are listed, so longer bonds may be left out.", "The remaining notes are on the crystal's structure and ground state.", "With spin–orbit coupling a gap in r²SCAN is usually too narrow, so it needn't be nearer the real one than the gap without."], "caution": "Some of these results are doubtful; see the notes after them.", "structure": {"cell": {"a": 4.561, "c": 5.387}, "sites": [["Ba", "1a", 0, 0, 0], ["Ga", "1b", "1/3", "2/3", 0.4172], ["Sn", "1c", "2/3", "1/3", 0.5419], ["H", "1b", "1/3", "2/3", 0.0985]], "relaxed_in": "r²SCAN", "starting_structure": "a calculated one from the Materials Project"}, "values": {"host_band_gap_eV": 0.82}, "ground_state": {"method": "r²SCAN", "program": "our DFT code", "energy_above_hull_meV_per_atom": 0, "magnetic_order": "none"}, "notes_on_the_results": {"notes": ["VASP then ran HSE06 on four of the defect's structures and on the perfect cell, with the atoms held. Those are the states that were stable in r²SCAN or might become so, and the hybrid hasn't tested any other charge. The valence-band top is the perfect cell's highest level, moved by r²SCAN's step from its k-point to the true top, and the gap of 0.8 eV is HSE06's by our DFT code. These values leave out spin–orbit coupling, which narrows the ground state's gap by 0.13 eV.", "A carrier is widely spread in the hybrid. In so small a cell its exchange with itself and the size correction then make its level too deep, so that isn't settled.", "As the Fermi level rises through the gap, the defect's charge seems to go from +2 to 0. (+2/0) isn't settled, and came out 0.79 eV above the valence-band top and 0.03 eV below the conduction-band bottom. It takes more than one electron at once, but there the charge +1 lies 0.02 eV higher by a hydrogen-like estimate, so near that a negative U isn't shown. No negative state was found to be stable in the gap.", "Counting from the valence-band top, the study from r²SCAN's energies, in the same gap, has (+2/+1) at 0.80 eV; (+1/0) not settled.", "At a charge of +2, it has 1 H at 2.21 Å, and one H atom has moved 1.3 Å away from it. At a charge of 0, with two unpaired electrons, it has 3 H at 2.50 Å and 2 Sn at 3.23 to 3.29 Å, and one Sn atom has moved 0.8 Å away from it.", "At a charge of 0 a carrier has a wide orbital, which in so small a cell gains up to 0.11 eV too much by exchange with itself, so it may be bound that much less.", "The remaining notes are on the crystal's structure and ground state.", "At its size, the gap in r²SCAN is typically 20 to 40% too narrow, by our tests, and can be under half the real one."], "on_the_method": {"known_error": "This sort of defect wasn't checked systematically, but donors' levels deeper than 0.1 eV were 0.3 eV from measured ones on average, and anion vacancies' 0.5 eV."}}, "run_times": {"this_property": ["Our DFT code, r²SCAN single point (4 atoms, 5×5×5 k-mesh): 6 s on 4 vCPUs (Intel Xeon).", "Our DFT code, HSE06 single point (4 atoms, 144 k-points): 18 s on 16 vCPUs (Intel Xeon).", "Our DFT code, r²SCAN single point with band energies (4 atoms, 243 k-points, bands at 4 k-points): 8 s on 4 vCPUs (Intel Xeon).", "Our DFT code, r²SCAN DFPT Γ-point phonons, permittivity and Born charges with their ground state (4 atoms, 448 k-points, 1,183-point k-mesh for the density and further k-points of its own for the field's response): 34 s on 16 vCPUs (AMD EPYC).", "pydefect, finite-size charge corrections, 16 runs: 2 to 4 s each on 4 vCPUs, summing to 37 s.", "Its runs, timed or not, include those on the perfect crystal, and the semilocal search for the defect's structures."]}}